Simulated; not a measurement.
{"formula": "La4SbAs2Se", "space_group": "P2/m", "property": "optical response and colour of a metal", "method": {"name": "r²SCAN+rVV10", "program": "dft", "known_error": "In our tests on 21 metals, its reflectance near 633 nm missed the measured one by 4 percentage points in the median, but by 19 to 28 in copper, TiN and AuAl₂, and in an earlier test by 38 in VN."}, "notes": ["The spectrum is that of independent particles, without local fields or spin–orbit coupling. The free electrons' damping isn't calculated, but taken as 0.1 eV. The transitions between bands are smeared by 0.1 eV, and their lifetimes, which would smooth peaks and dips, are left out.", "A reflectance is a flat surface's at normal incidence, and the colour is that of its mirror reflection in daylight. They and ε are means over polarisations. The film is free-standing and has that mean ε, and the sunlight is AM1.5G. The sphere is far smaller than the wavelength, and a value for a range is a mean over photon energy.", "r²SCAN+rVV10 misplaces the f levels of La, so the transitions from or to them are unreliable.", "The lowest plasmon is taken as the first energy at which ε₁ rises through zero with an ε₂ under 2, or under 5 if that zero is sharp. The strongest peak of energy loss can lie far higher."], "structure": {"cell": {"a": 7.624, "b": 4.41, "c": 7.675, "beta": 109.31}, "sites": [["La", "2m", 0.2486, 0, 0.7383], ["La", "2n", 0.2577, 0.5, 0.2628], ["Sb", "1a", 0, 0, 0], ["As", "1f", 0, 0.5, 0.5], ["As", "1g", 0.5, 0, 0.5], ["Se", "1e", 0.5, 0.5, 0]], "relaxed_in": "r²SCAN+rVV10", "starting_structure": "a calculated one from the Alexandria database"}, "values": {"unscreened_plasma_energy_of_free_electrons_eV": 3.19, "polarisation_of_plasmon_and_onset": "none, as they are those of the mean ε", "lowest_plasmon_eV": 0.97, "interband_onset_eV": null, "width_of_clear_window_above_plasmon_eV": 0.28, "reflectance_percent": {"450 nm": 32, "550 nm": 31, "633 nm": 32, "650 nm": 32}, "permittivity_at_633_nm": {"ε1": 9.2, "ε2": 6.6}, "interband_ε2": {"0.5 eV": 1.2, "0.75 eV": 0.52, "1 eV": 0.44, "1.25 eV": 1.0, "1.5 eV": 2.7, "2 eV": 6.6, "3 eV": 7.9, "5 eV": 7.6}, "colour_CIELAB": {"L*": 63, "a*": 0, "b*": -1, "C*": 1}, "sunlight_absorbed_by_an_opaque_piece_percent": 67, "daylight_through_a_10_nm_film_percent": 48, "width_of_hyperbolic_range_eV": 0.0, "absorption_of_a_small_sphere_in_water_um2_per_um3": {"400 to 700 nm": 10, "700 to 1350 nm": 4.4}, "mean_interband_ε2_from_800_to_2500_nm": 1.0}, "ground_state": {"method": "r²SCAN+rVV10", "program": "dft", "energy_above_hull_meV_per_atom": 16, "magnetic_order": "none"}, "notes_on_the_results": {"notes": ["With the transitions between bands, the lowest plasmon lies at 0.97 eV, where the mean ε₁ rises through zero and ε₂, with the free electrons' part, is 1.5.", "Up to 8 eV, the mean ε₂ of the transitions between bands has local peaks of 10 at 4.0 eV and 8.8 at 6.0 eV. It is already over 1 at 0.3 eV, the lowest energy that is looked at, so no onset is given. But it falls under 1 higher up. Counting only energies below 5 eV, it stays there longest from 0.53 eV, and that stretch ends at 1.25 eV. It stays under 1 from the plasmon up to 1.25 eV, which is a clear window of 0.28 eV.", "Between 0.5 and 5 eV, a small sphere of it in water absorbs with its most prominent peak at 0.86 eV, where its cross-section for each volume is 43 μm² per μm³ and ε is −3.8 + 2.1i for the polarisation that absorbs most. The sphere's plasmon needs ε₁ near −3.5 and a small ε₂.", "From 5.97 eV to 6.21 eV, ε₁ is negative for one polarisation and positive for another. But to count as hyperbolic it has to be larger in size than ε₂ in both, and no such range is 0.05 eV wide. Within that stretch it comes nearest at 6.05 eV, where ε is −0.68 + 8.8i at 4° from c and 0.72 + 9.1i along b."]}, "run_times": {"this_property": ["r²SCAN+rVV10 single point with independent-particle optics (8 atoms, 250 k-points, 168 bands, k·p interpolation between the k-points): 58 s on 16 vCPUs (AMD EPYC)."]}}